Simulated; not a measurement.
{"formula": "Ta8Ir", "space_group": "I4/mmm", "property": "electric field gradients and quadrupole couplings", "method": {"name": "r²SCAN", "program": "dft", "known_error": "These runs use's own PAW data, which differ from the ground state's."}, "notes": ["The gradients are for atoms at rest. Vzz is the tensor's principal value of largest size. A coupling is the size of eQVzz/h, for the isotope's tabulated quadrupole moment Q (Stone, IAEA, INDC(NDS)-0833, 2021). A site's number counts its element's sites in the structure's order.", "Spin–orbit coupling is left out, which can move the gradients at and beside Ta and Ir. In our tests it moved some heavy elements' by next to nothing, and Bi's in Bi₂Se₃ by over half."], "caution": "Some of these results are doubtful; see the notes after them.", "structure": {"cell": {"a": 9.728, "c": 3.323}, "sites": [["Ta", "8h", 0.3354, 0.3354, 0], ["Ta", "8i", 0.3326, 0, 0], ["Ir", "2a", 0, 0, 0]], "relaxed_in": "r²SCAN", "starting_structure": "a calculated one from the Alexandria database"}, "values": {"sites": {"Ta1": {"Vzz_1e21_V_per_m2": 0.76, "asymmetry": 0.68, "isotope": "181Ta", "quadrupole_coupling_size_MHz": 58.4, "highest_NQR_line_MHz": 11.9}, "Ta2": {"Vzz_1e21_V_per_m2": 9.7, "asymmetry": 0.02, "isotope": "181Ta", "quadrupole_coupling_size_MHz": 743, "highest_NQR_line_MHz": 159}, "Ir": {"Vzz_1e21_V_per_m2": 28.7, "asymmetry": 0.0, "Vzz_axis": "along c", "isotope": "191Ir", "quadrupole_coupling_size_MHz": 566, "highest_NQR_line_MHz": 283}}}, "ground_state": {"method": "r²SCAN", "program": "dft", "energy_above_hull_meV_per_atom": 30, "magnetic_order": "none"}, "notes_on_the_results": {"notes": ["By Löwdin's projections in the DFT code, Ir's d orbitals hold 7.88 electrons, and dxy + dx²−y² − (dxz + dyz)/2 − dz² is −0.04, with z along the axis of Vzz. These counts move charge from anions to cations, so they compare only between sites with like neighbours, and to about 0.03 electron. A positive imbalance makes Vzz more positive, but uneven p orbitals, which aren't counted, often outweigh it.", "The gradient at Ir is less sure than the known error says.", "At Ta1 and Ta2, a coarser mesh of k-points may change the gradient by up to a quarter, or by 0.04 × 10²¹ V/m² where it is small."]}, "run_times": {"this_property": ["r²SCAN single point with electric field gradients (9 atoms, 2,592 k-points): 3.0 min on 4 vCPUs (Intel Xeon).", "r²SCAN single point with electric field gradients on a coarser k-mesh as a check (9 atoms, 1,280 k-points): 87 s on 4 vCPUs (Intel Xeon).", "r²SCAN single point (9 atoms, 648 k-points): 23 s on 4 vCPUs (AMD EPYC).", "Together these used 19 vCPU-minutes."]}}